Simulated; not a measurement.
{"formula": "Mg2NF", "space_group": "I4_1/amd", "property": "point defect", "of": {"defect": "C on N's site"}, "method": {"name": "r²SCAN supercell at one k-point, searched from several starting structures in PBEsol, relaxed in VASP, given its energies by single points in our DFT code, corrected for its size, and set against HSE06's band edges", "program": "VASP 6.6.1 for the supercells' structures, with our DFT code for their energies, our DFT code for the band edges and the permittivity, and pydefect 0.10.1 for the correction", "known_error": "Twenty-four acceptors' levels were 0.26 eV from measured ones on average, and mostly too deep; formation energies were 0.5 eV off for Schottky and Frenkel pairs, nearly all in halides, and a like calculation of neutral oxygen vacancies was 0.8 eV off. All those tests but the oxygen vacancies' had VASP's energies for the supercells, and not our DFT code's. The cells weren't relaxed again in our DFT code, which would usually change the energies only slightly. A capture's relaxation and emission peak are more sensitive to that."}, "notes": ["Charges from +3 to −1 were calculated, in a supercell of 72 atoms whose images lie 10.1 Å apart. There, at one mean-value k-point, away from Γ, VASP relaxed 15 defect structures with PBEsol, and then, with r²SCAN, the best at each charge that the defect held. A relaxation stops, often at its first step in the second functional, once it is predicted to gain under 4 meV more in the first or 8 meV in the second, and that gain is counted. One that runs out of steps may have up to 50 meV left. The size correction (after Kumagai and Oba) uses a static permittivity of 9.0 to 12.5 by axis.", "F₂ and N₂ are taken as no richer than at 1000 K and 1 bar, and all else is at 0 K.", "Each charge's spin was chosen at a k-point that splits degenerate levels, and in PBEsol unless another came close there, so a higher one may be the true one. Only the nearest neighbours are listed, so longer bonds may be left out. HSE06 often makes so wide a gap too narrow, by a few tenths of an eV or, in the widest, by over 2 eV, so levels may lie further from one edge or both than is given, and one just inside the true gap may be missed. The edges' error also passes into the formation energies of charged states, and of those with a shallow or localised carrier.", "The remaining notes are on the crystal's structure and ground state.", "The gap in r²SCAN is typically 20 to 30% too narrow, by our tests."], "values": {"host_band_gap_eV": 3.6, "stable_charges": [1, 0, -1], "further_charges_may_be_stable": true, "transition_levels": [{"charges": "+1/0", "above_valence_band_eV": 0.9, "below_conduction_band_eV": 2.7}, {"charges": "0/-1", "above_valence_band_eV": 1.79, "below_conduction_band_eV": 1.81}], "formation_energy_with_fermi_level_at_valence_band_top_eV": {"+1": null, "0": 2.25, "-1": 4.04}, "formation_energy_with_fermi_level_in_mid_gap_eV": 2.24, "growth_for_these_energies": {"favours_the_defect": "most", "chemical_potentials_from_elements_at_0_K_eV": {"C": 0.0, "N": -2.31}, "in_equilibrium_with": ["elemental C", "elemental Mg", "solid Mg₃N₂ from the Materials Project"]}, "unpaired_electrons": {"+1": null, "0": 1, "-1": 0}, "capture_of_a_carrier": {"charge_before": 0, "captures": "electron", "zero_phonon_line_eV": 1.81, "relaxation_energy_eV": 0.89, "mean_phonon_energy_meV": 62, "huang_rhys_factor": 14.4, "classical_barrier_to_nonradiative_capture_eV": 0.24, "emission_peak_if_radiative_eV": 0.92, "emission_width_at_300_K_eV": 0.61}}, "structure": {"origin_choice": 2, "cell": {"a": 4.173, "c": 10.054}, "sites": [["Mg", "8e", 0, 0.25, 0.0874], ["N", "4a", 0, 0.75, 0.125], ["F", "4b", 0, 0.25, 0.375]], "relaxed_in": "r²SCAN", "starting_structure": "a calculated one from the Materials Project"}, "ground_state": {"method": "r²SCAN", "program": "our DFT code", "energy_above_hull_meV_per_atom": 4, "magnetic_order": "none"}, "notes_on_the_results": {"notes": ["Aligned by the mean electrostatic potential, HSE06's valence-band top lies 0.63 eV below r²SCAN's, and its conduction-band bottom 0.07 eV above r²SCAN's, whose gap is 2.90 eV with the supercell's settings. Unless it is said below, a deep level stays put while those edges move, so its depth changes by that edge's shift.", "The formation energies and levels are from single points in our DFT code with r²SCAN, at the same k-point, on the structures that VASP relaxed: the perfect cell's and the defect's at charges of +2, +1, 0 and −1. The elements' energies are our DFT code's too, as the chemical potentials are. The structures, the spins, the orbitals that decide which states count and the relaxation that follows a capture are VASP's. So are r²SCAN's own gap and band edges above.", "At a charge of −1, it has 6 Mg at 2.12 to 2.15 Å, where N had 6 Mg at 2.13 Å. At a charge of 0, with one unpaired electron and 61% of the atoms' spin on one C, it has 6 Mg at 2.16 to 2.24 Å, where N had 6 Mg at 2.13 Å. At a charge of +1, with two unpaired electrons and 62% of the atoms' spin on one C, it has 6 Mg at 2.22 to 2.34 Å, where N had 6 Mg at 2.13 Å. At a charge of +2, with three unpaired electrons and 56% of the atoms' spin on one C, it has 6 Mg at 2.27 to 2.39 Å, where N had 6 Mg at 2.13 Å.", "These energies put the crystal 4 meV per atom above its competing phases of other formulas, which is within the functional's error, so it is taken as level with them, which narrows the chemical potentials' range or fixes them.", "At a charge of 0 the defect can capture an electron from the conduction-band bottom, which frees 1.81 eV. The atoms then move, by 1.4 amu^½ Å in mass-weighted distance, and give 0.89 eV to phonons, so the emission peaks at 0.92 eV. Of that relaxation, 0.39 eV is the correction for the cell's size, mostly for the ions' polarisation beyond it. The motion and its forces are only those within the cell. By the forces that set off that motion, the phonons' mean energy is 62 meV, and so the Huang–Rhys factor is 14. That makes the band 0.55 eV wide at half its height in the cold, and 0.61 eV at 300 K. The two states' parabolas cross 0.24 eV up, which is the classical barrier to capture without light. Any error in HSE06's gap passes into these energies. Stiff modes rule the phonons' mean energy, so the Huang–Rhys factor is a lower bound. In our tests in GaN, this method's emission peaks were 0.15 to 0.9 eV too low.", "At a charge of +2, but for the move of the valence-band top to HSE06's, holes are bound hardly more deeply than in the perfect crystal, if at all, and may lie on the host. So that charge isn't counted. Whether a charge more positive than +1 is stable isn't known, since that turns on an energy that this method can't give.", "With two or more holes, this defect may have a lower structure than the search found, since the atoms around it can then bond or move in more ways than were tried. So the values that this is likeliest to change aren't given, and the others are for the structures that were found."]}, "run_times": {"this_property": ["Our DFT code, r²SCAN single point, 6 runs: from 5 s (8 atoms, 128 k-points) to 31 s (72 atoms, 1 k-point, spin-polarised, charged cell) on 4 vCPUs, summing to 2.1 min.", "Our DFT code, HSE06 single point with band energies (8 atoms, 147 k-points, bands at 2 k-points): 20 s on 16 vCPUs (AMD EPYC).", "Our DFT code, r²SCAN single point with band energies (8 atoms, 243 k-points, bands at 4 k-points): 4 s on 4 vCPUs (AMD EPYC).", "Our DFT code, r²SCAN DFPT Γ-point phonons, permittivity and Born charges with their ground state (8 atoms, 200 k-points, further k-points of its own for the field's response): 12 s on 16 vCPUs (AMD EPYC).", "pydefect, finite-size charge corrections, 19 runs: 2 to 3 s each on 4 vCPUs, summing to 47 s.", "Its runs, timed or not, include those on the perfect crystal, and any on an element, but not those behind its hull of competing phases."]}}